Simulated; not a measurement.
{"step": "SiClCH3* → SiCH3* + Cl*", "face": "tetragonal MoSi₂(112)", "about": "Part of a network of reactions for the thermal atomic layer deposition of MoSi2 on itself. The slab was cut from the crystal at rev-vdW-DF2's lattice (a = 3.215, c = 7.867 Å), and is 8.3 Å thick, with its lowest 57% of atoms held and Si outermost. In rev-vdW-DF2 it had the lowest surface energy of 19 endings of 9 low-index faces that aren't polar, each in its smallest cell, at chemical potentials midway between those of the film's equilibria with its two neighbouring solids. In rev-vdW-DF2's tests of this slab with Cl, CO and an adatom, a finer k-mesh than the energies' moved an energy of adsorption by up to 0.02 eV (1.8%), a wider cell (where the site was the same) by 0.03 eV (2.3%), and more held layers by 0.09 eV (7.4%), where the percentages are of those energies' mean size. Its outer atoms shift off their symmetric places, in patterns that lie within 0.02 eV a cell of one another. The film is taken to be this form of the crystal, though it may grow in another, or be amorphous.", "method": "Plane-wave PAW DFT in our DFT code. rev-vdW-DF2 made the structures and vibrations, from starts that learned potentials proposed, and r²SCAN+rVV10, optB88-vdW and RPBE are single points on those structures. optB88-vdW is close kin to rev-vdW-DF2, so their agreement shows little, and RPBE has no dispersion, so it binds large fragments too weakly. A star marks what is adsorbed. Each fragment is alone in its cell on a clean face, where a film that grows is crowded and rough. Energies are electronic, with no zero-point energy unless they say so. The slab is Mo24Si60, with its lowest 48 atoms held, in a cell of 1.24 nm² by 25 Å, with a dipole correction. Its k-mesh is 2×2 shifted for structures and 3×3 for energies, which are extrapolated from a Gaussian smearing of 0.2 eV. Each energy had a search for lower electronic states. rev-vdW-DF2's also tested for a magnet, and the other methods have spin only where it found one. Wavenumbers are with the slab held still, so by the reduced mass the stretch of a bond to one of its atoms is too low, by up to about half where that atom is much the lighter. Reactants and products are each at their lowest found, and apart, from runs that aren't among those timed here. Atoms count as bonded within 1.22 times the sum of their covalent radii plus 0.1 Å, and hollows of different stacking aren't told apart.", "search": "The learned potential PET-MAD began 18 scans and 40 guesses with the bonds half made, and refined the lowest, which it also tried at 24 other places. Another learned potential climbed from 32 copies of the lowest tops. DFT tried 2 of the lowest paths, and a lower one may exist. Moves between sites and conformers are taken to be faster than the step. One calculator jumped between all these structures, which is the likely cause of any warning on its trajectory's energy.", "known_errors": ["Against 15 barriers of small molecules on Ru, Rh, Ir and NiAl, derived from measurements (three are those of functionals that match molecular beams, one of them RPBE), the mean absolute error was 0.41 eV (46% of the mean size) in rev-vdW-DF2, 0.50 (55%) in r²SCAN+rVV10, 0.35 (39%) in optB88-vdW and 0.16 (18%) in RPBE. On average rev-vdW-DF2 put the 7 from the gas 0.56 eV (77%) too low, the 5 splittings on the surface 0.29 eV (31%) too low and the 3 recombinations 0.28 eV (22%) too high. In rev-vdW-DF2, 29 differences between them of over 0.2 eV (0.87 on average) were 58% off, and 86% had the right sign. So rev-vdW-DF2 missed our pass mark (0.2 eV and 25%, with differences under 50% off and 85% right in sign). RPBE met it. Trends between faces are barely tested. No measured case had a halogen, a precursor or a large ligand, or was on Mo or a silicide.", "A random 162 steps were searched again on PET-MAD alone, about three times as hard and from another seed. In rev-vdW-DF2 its top was over 0.1 eV lower (about 14% of a typical barrier) in 24, and that much higher in 11. Only 10 of the lower ones were converged saddles that lead to the products, and those were at most 0.5 eV lower.", "As a test of the program alone, VASP made r²SCAN+rVV10 single points on the same structures for 1099 steps of smaller fragments without spin. Its barriers differed from our DFT code's by a mean 0.004 eV (0.6% of their mean size), and by at most 0.03."], "outcome": "The top is a saddle that was converged on DFT's forces, with a negative curvature along its mode. DFT relaxations from its two sides gave the structures before and after it. Those could stop at 0.05 eV/Å, so either may be a shelf and no true minimum.", "top_above_the_reactants_eV": {"rev-vdW-DF2": 0.3, "r²SCAN+rVV10": 0.37, "optB88-vdW": 0.33, "RPBE": 0.32, "range": "0.07 eV, 21% of their mean size (0.07 eV without RPBE)"}, "reaction_energy_eV": {"rev-vdW-DF2": -0.3, "r²SCAN+rVV10": -0.37, "optB88-vdW": -0.21, "RPBE": -0.4, "range": "0.19 eV, 59% of their mean size (0.16 eV without RPBE)", "signs": "agree"}, "rates": {"about": "By transition-state theory, at kT/h over the highest in free energy of the top and the two sides, with no tunnelling, diffusion or count of equivalent paths. Where two fragments meet, a constant is per site, and is to be multiplied by both coverages. The adsorbate's atoms vibrate harmonically on a rigid slab, with imaginary modes and those under 50 cm⁻¹ raised to that, which understates the entropy of what is loosely bound.", "°C": [200, 300, 400], "forward": {"rev-vdW-DF2_zero_point_change_to_the_top_eV": -0.01, "rev-vdW-DF2_prefactor_over_the_top_at_300_°C_per_s": "2.3e+12", "log10_rate_constant_per_s": {"rev-vdW-DF2": [9.3, 9.8, 10.2], "r²SCAN+rVV10": [8.5, 9.2, 9.7], "optB88-vdW": [9.0, 9.6, 10.0], "RPBE": [9.1, 9.7, 10.1], "range": [0.8, 0.6, 0.5], "range_without_RPBE": [0.8, 0.6, 0.5]}}, "backward": {"rev-vdW-DF2_zero_point_change_to_the_top_eV": 0.0, "rev-vdW-DF2_prefactor_over_the_top_at_300_°C_per_s": "1.5e+12", "log10_rate_constant_per_s": {"rev-vdW-DF2": [5.7, 6.9, 7.6], "r²SCAN+rVV10": [4.2, 5.6, 6.6], "optB88-vdW": [6.4, 7.4, 8.1], "RPBE": [4.5, 5.8, 6.8], "range": [2.2, 1.8, 1.5], "range_without_RPBE": [2.2, 1.8, 1.5]}}}, "in_rev-vdW-DF2": {"apart": {"SiClCH3*": "Si to 1 Mo and 1 Si", "SiCH3*": "Si to 1 Mo and 4 Si", "Cl*": "Cl to 1 Si"}, "along_the_path": {"before": {"eV_against_the_top_on_the_structures_mesh": -0.2, "parting_Si5–Cl6_Å": 2.13, "bonded": "Si to 1 Mo and 1 Si"}, "top": {"eV_against_the_top_on_the_structures_mesh": 0.0, "parting_Si5–Cl6_Å": 2.3, "bonded": "Si to 1 Mo and 2 Si; Cl to 1 Si"}, "after": {"eV_against_the_top_on_the_structures_mesh": -0.7, "parting_Si5–Cl6_Å": 3.62, "bonded": "Si to 1 Mo and 2 Si; Cl to 1 Si"}}, "at_the_top": {"bonds_to_the_slab_Å": {"Si5–Si(s)": [2.37, 2.73], "Si5–Mo(s)": [2.51], "Cl6–Si(s)": [2.63]}, "own_bonds_Å": {"C1–H2": 1.1, "C1–H3": 1.1, "C1–H4": 1.1, "C1–Si5": 1.89, "Si5–Cl6": 2.3}, "bader_charge_e": -0.18, "bader_charges_e": {"C1": -0.7, "H2": 0.03, "H3": 0.03, "H4": 0.02, "Si5": 1.11, "Cl6": -0.68}, "work_function_eV": {"clean": 4.58, "with_it": 4.52}, "d_band_centre_of_the_bonded_atoms_when_clean_eV": -0.28, "largest_move_of_a_slab_atom_Å": 0.39, "wavenumbers_cm-1": "62i 64 100 131 157 215 247 258 316 675 753 775 1223 1389 1393 2935 3017 3029", "structure_Å": "C1 0.00 0.00 2.61; H2 -1.07 -0.27 2.55; H3 0.38 -0.28 3.60; H4 0.10 1.09 2.49; Si5 0.99 -0.93 1.30; Cl6 0.82 -2.98 2.33; Mo(s) 0.92 -1.48 -1.15; Si(s) 0.12 0.90 -0.52; Si(s) 2.97 -0.12 0.29; Si(s) -0.28 -3.33 -0.03"}}, "doubts": ["Some of these results are doubtful; see the notes after them."], "notes_on_the_results": {"doubts": ["SiCH3* moves distant atoms of the slab by up to 0.42 Å, so its energy may include a change of the face itself."]}, "run_times": ["a search for a fragment's poses with the learned potential PET-MAD (90 atoms): 559 s on 16 vCPUs (AMD EPYC).", "a search for a step's saddles with the learned potential PET-MAD (90 atoms): 1,311 s on 16 vCPUs (AMD EPYC).", "rev-vdW-DF2 search for a saddle and its ends in our DFT code, with the learned potential PET-MAD choosing the steps (90 atoms): 625 s on 16 vCPUs (AMD EPYC).", "rev-vdW-DF2 relaxation of a slab in our DFT code (84 atoms): 23 s on 16 vCPUs (AMD EPYC).", "rev-vdW-DF2 single point on a slab in our DFT code, with a search for lower electronic states, 3 runs (84 to 90 atoms): 16 to 497 s each on 16 vCPUs (AMD EPYC, Intel Xeon).", "r²SCAN+rVV10 single point on a slab in our DFT code, with a search for lower electronic states, 2 runs (84 to 90 atoms): 92 to 136 s each on 16 vCPUs (AMD EPYC).", "optB88-vdW single point on a slab in our DFT code, with a search for lower electronic states, 2 runs (84 to 90 atoms): 29 to 44 s each on 16 vCPUs (AMD EPYC).", "RPBE single point on a slab in our DFT code, with a search for lower electronic states, 2 runs (84 to 90 atoms): 41 to 45 s each on 16 vCPUs (AMD EPYC).", "searches for saddles and their ends with a learned potential, and not DFT (90 atoms): 21 s on one shared H100.", "rev-vdW-DF2 force constants of an adsorbate by finite differences in our DFT code (90 atoms): 453 s on 16 vCPUs (AMD EPYC)."]}